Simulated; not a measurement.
{"formula": "C8H8Br2", "space_group": "P2_1/c", "property": "spin–orbit splittings at the band edges", "method": {"name": "r²SCAN with spin–orbit coupling", "program": "dft", "known_error": "In our tests on 11 semiconductors with no atom heavier than tellurium, r²SCAN's split-off energies were typically 5% under the measured ones (in Carrier and Wei, arXiv:cond-mat/0403409), while its gaps are usually too narrow, and its spin splittings have had only one test against measurement (Sakano et al., arXiv:1205.3005)."}, "notes": ["The bands, and so the gap, were made self-consistent with spin–orbit coupling, with no atom moved.", "The crystal has an inversion, which with time reversal keeps every level twofold, so no band's spins are split.", "Coordinates of k are in the reciprocal axes of the conventional cell.", "The remaining notes are on the crystal's structure and ground state.", "In a crystal of molecules, the gap in r²SCAN+rVV10 was typically 35 to 45% narrower than by G₀W₀ in our tests."], "values": {"r²SCAN_gap_without_the_coupling_eV": 3.25, "r²SCAN_gap_with_the_coupling_eV": 3.22, "valence_top_at": "zone-boundary point k = (0.5, 0.5, −0.5)", "conduction_bottom_at": "zone-boundary point k = (0.5, 0, 0)", "valence_spin_splitting_meV": 0, "valence_spin_splitting_coefficient_α_eV_Å": 0, "conduction_spin_splitting_meV": 0, "conduction_spin_splitting_coefficient_α_eV_Å": 0}, "structure": {"cell": {"a": 8.66, "b": 4.5, "c": 10.455, "beta": 100.62}, "sites": [["C", "4e", 0.0191, 0.1992, 0.1033], ["C", "4e", 0.1304, 0.6521, 0.4708], ["C", "4e", 0.1481, 0.0491, 0.0743], ["C", "4e", 0.2675, 0.6821, 0.9418], ["H", "4e", 0.0345, 0.1425, 0.683], ["H", "4e", 0.2357, 0.4802, 0.8862], ["H", "4e", 0.264, 0.0884, 0.1316], ["H", "4e", 0.3565, 0.6381, 0.0276], ["Br", "4e", 0.3836, 0.5784, 0.3285]], "relaxed_in": "r²SCAN+rVV10", "starting_structure": "a measured one from the Crystallography Open Database"}, "ground_state": {"method": "r²SCAN+rVV10", "program": "dft", "energy_above_hull_meV_per_atom": 106, "magnetic_order": "none"}, "notes_on_the_results": {"notes": ["Without the coupling, neither edge is a threefold level that lies clear of the other bands, so no split-off energy is given.", "The remaining notes are on the crystal's structure and ground state.", "Its volume ends 7% smaller than in the measured structure from which it began. The calculation leaves out thermal and zero-point expansion."]}, "run_times": {"this_property": ["r²SCAN single point (36 atoms, 30 k-points): 14 s on 4 vCPUs (Intel Xeon).", "r²SCAN single point (36 atoms, 96 k-points): 18 s on 16 vCPUs (AMD EPYC).", "r²SCAN single point with band energies, 2 runs (36 atoms, 30 k-points): 8 s (bands at 72 k-points) and 15 s (bands at 37 k-points) on 16 vCPUs.", "r²SCAN+SOC single point with band energies (36 atoms, 30 k-points, with a search for the band edges over many further k-points): 30 s on 16 vCPUs (Intel Xeon).", "Together these used 20 vCPU-minutes."]}}